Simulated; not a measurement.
{"material": "amorphous Si₂₉B₂₇Al₂₅Ge₁₉ oxide", "nominal_atomic_percent": {"Al": 9.12, "B": 9.85, "Ge": 6.93, "O": 63.5, "Si": 10.58}, "how_its_cells_were_made": "The learned potential PET-MAD-S 1.6 cooled 6 melts of about 100 atoms (starting temperature 4000 to 4500 K) at 110 to 120 K/ps, with its pressure corrected to DFT's, to 45% of their starting temperature, and then to 300 K in a few ps. VASP, in r²SCAN+rVV10 without spin, then relaxed each glass's atoms and volume at 0 K. Springs kept the hot anions from pairing. So fast a quench leaves more disorder than a real glass has, and the composition may really crystallise or unmix.", "cell": "Number 2 of 4. One cell's values scatter about the glass's.", "atoms_in_the_cell": {"Al": 10, "B": 10, "Ge": 7, "O": 64, "Si": 10}, "structure": {"method": "A learned potential's quench, last relaxed in r²SCAN+rVV10 by our DFT code.", "cubic_cell_side_angstrom": 11.021, "positions_angstrom": {"Al": [[0.57, 6.48, 9.33], [7.75, 4.28, 2.66], [8.33, 5.72, 7.79], [6.21, 9.23, 5.3], [3.39, 1.52, 4.56], [8.24, 7.47, 3.61], [5.62, 1.3, 10.31], [3.14, 10.34, 0.52], [3.51, 5.58, 10.82], [5.81, 7.07, 9.51]], "B": [[4.26, 9.7, 3.19], [0.75, 1.69, 6.32], [8.76, 10.55, 6.27], [5.42, 2.87, 3.9], [1.37, 8.55, 7.68], [2.65, 5.19, 1.9], [10.19, 2.71, 4.9], [5.63, 6.8, 4.11], [1.25, 2.09, 3.98], [7.88, 8.31, 0.69]], "Ge": [[10.83, 10.93, 8.2], [5.79, 0.46, 2.31], [8.74, 10.81, 1.44], [4.18, 4.74, 5.67], [4.64, 3.92, 8.49], [6.24, 6.58, 1.28], [1.73, 3.54, 9.15]], "O": [[5.29, 4.23, 6.9], [2.14, 5.03, 3.15], [0.04, 2.19, 0.87], [5.3, 6.7, 2.8], [7.65, 7.83, 2.0], [4.8, 8.9, 6.18], [1.72, 2.07, 5.38], [1.04, 0.82, 7.29], [8.6, 9.4, 0.39], [6.44, 3.63, 3.64], [2.39, 6.37, 1.14], [1.4, 7.24, 8.01], [2.04, 2.23, 10.22], [0.13, 3.4, 8.5], [10.01, 5.72, 8.93], [0.96, 8.25, 2.23], [0.02, 5.24, 4.75], [6.71, 7.63, 4.53], [5.13, 8.64, 9.2], [3.01, 3.41, 7.97], [0.42, 7.41, 10.78], [5.15, 1.52, 3.63], [5.89, 1.53, 0.98], [3.22, 8.92, 3.51], [8.58, 5.7, 3.61], [1.81, 5.17, 9.88], [2.25, 9.15, 6.82], [0.78, 9.78, 4.28], [3.45, 4.4, 1.17], [7.05, 5.09, 1.32], [4.24, 10.48, 2.01], [5.38, 2.82, 9.54], [3.51, 0.05, 5.4], [9.12, 3.57, 4.84], [4.27, 3.23, 4.66], [4.44, 5.48, 9.26], [7.55, 10.03, 6.01], [0.35, 9.28, 8.27], [7.13, 7.55, 10.88], [6.96, 6.47, 8.4], [7.38, 10.8, 2.54], [8.92, 3.2, 2.07], [9.63, 10.83, 5.21], [8.72, 1.17, 0.41], [1.68, 0.15, 0.72], [10.06, 10.67, 2.55], [4.91, 6.7, 0.15], [5.44, 9.89, 3.8], [9.52, 8.47, 4.03], [6.39, 0.1, 9.28], [2.48, 5.04, 5.73], [8.51, 3.99, 8.02], [9.37, 3.59, 10.5], [2.26, 1.75, 3.2], [10.93, 0.61, 9.79], [2.74, 8.7, 0.27], [4.27, 10.99, 10.39], [10.97, 2.42, 3.8], [1.63, 7.26, 4.57], [9.21, 10.85, 7.55], [4.1, 10.72, 7.9], [8.9, 6.03, 6.16], [10.53, 2.22, 6.12], [4.94, 6.15, 5.06]], "Si": [[0.92, 1.25, 10.91], [10.2, 9.93, 4.0], [1.56, 5.67, 4.53], [9.74, 4.06, 9.02], [5.06, 10.21, 9.1], [9.44, 5.16, 4.95], [3.63, 9.95, 6.55], [1.56, 7.78, 0.81], [9.5, 2.58, 0.74], [1.65, 8.58, 3.66]]}}, "density": {"method": "The volume that VASP's r²SCAN+rVV10 gave after the learned potential's quench.", "known_error": "It was 4% from the measured density (root mean square) in 45 oxide glasses and dense films.", "g_per_cm3": 2.72}, "thermal_conductivity": {"method": "Calculated by the harmonic theory of Allen and Feldman, in r²SCAN+rVV10 without spin, by our plane-wave PAW DFT code. That relaxed the cell's atoms again at its volume, to 0.003 eV/Å, and found its force constants by perturbation theory, at 500 eV and Γ. They were interpolated to 4×4×4 wavevectors, with the long-ranged forces of the Born charges. A mode's diffusivity sums its couplings to the others by the heat flux, and we gave that sum's delta function a Gaussian's standard deviation of 1.5 meV, which is four spacings of the lower half of the modes. The modes have Bose–Einstein statistics, and the structure is frozen at every temperature. Anharmonicity, the long free paths of sound waves, any electrons' heat and a film's interfaces are left out.", "known_error": "It usually reads low, and it failed its check on films. For about 55 bulk oxide glasses at room temperature, it gave a median 0.8 of the measured value, and 0.65 to 1.1 for eight in ten. About a quarter of those were measured as diffusivities, which we multiplied by our own heat capacities. For 19 oxide and nitride films the median was 0.8 too, but that range was 0.5 to 1.6, and it predicted the changes between one laboratory's films no better than assuming none. In–Zn and In–Ga–Zn oxides read 0.45 to 0.75, and no oxide of Hf or Zr could be checked. Other temperatures are nearly unchecked, and the cold values can be much lower still, as Si₃N₄'s was at 100 K.", "at_300_k_w_per_m_k": 0.728, "along_x_y_and_z_at_300_k_w_per_m_k": [0.77, 0.712, 0.703], "by_temperature_w_per_m_k": {"100 K": 0.394, "150 K": 0.53, "200 K": 0.62, "250 K": 0.682, "300 K": 0.728, "400 K": 0.79, "500 K": 0.828, "600 K": 0.853}}, "dielectric_response": {"method": "Perturbation theory in r²SCAN+rVV10 by our DFT code, on a shifted 2×2×2 mesh, with the ions' part from the harmonic modes at Γ. One soft mode can dominate that part in a cell.", "known_error": "These weren't themselves checked against measurements. In 356 oxide cells both constants were a median 2% above those of a method in VASP, whose static constant erred by about 25% against measured oxides. That one was 1.6 to 1.8 times too high for five of nine films with much La or Zr, and only 0.4 to 0.6 of the four highest measured constants, those of Nb₂O₅, SrTa₂O₆, LaLuO₃ and a bismuth borate.", "electronic_dielectric_constant": 2.42, "static_dielectric_constant": 5.27, "mean_born_charges_e": {"Al": 2.74, "B": 2.14, "Ge": 3.25, "O": -1.62, "Si": 3.19}}, "notes_on_the_results": {"remarks": ["One melt gave no relaxation. The run was lost.", "One melt gave no relaxation. The relaxation stalled."]}, "run_times": ["r²SCAN+rVV10 relaxation, perturbation theory with a field and Allen–Feldman sums in our DFT code (101 atoms): 502 s on 16 vCPUs (AMD EPYC)."]}